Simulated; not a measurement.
{"formula": "Cu3Ni4ZrO12", "space_group": "Im-3", "property": "magnetic ordering temperature, exchange couplings and magnons", "method": {"name": "r²SCAN linear response, with a classical Monte Carlo", "program": "The DFT code and UppASD 6.0.2"}, "notes": ["The spins are turned slightly, with all the electrons free to relax, and the energy is mapped on E = −Σ J e·e over pairs of unit vectors, so a positive J favours parallel spins.", "The response leaves out the U with which the crystal was relaxed.", "The Curie–Weiss temperature is much rougher than an ordering temperature, and can have the wrong sign where couplings compete.", "A coupling's neighbours are the number of such pairs that an atom of its first site has, on average.", "The remaining notes are on the crystal's structure and ground state.", "r²SCAN+U can choose the wrong magnetic order, or give one to a crystal that really has none."], "caution": "Some of these results are doubtful; see the notes after them.", "values": {"curie_temperature_K": 411, "mean_field_temperature_K": 612, "curie_weiss_temperature_K": 612, "model_keeps_the_order": true, "magnon_bandwidth_meV": 504, "spin_wave_stiffness_meV_Å2": 363, "exchange_stiffness_pJ_per_m": 4.0, "mean_spins_with_what_they_induce_μB": {"Ni": 1.25}, "chief_couplings": [{"pair": "Ni–Ni", "distance_Å": 3.58, "neighbours": 6, "J_meV": 27.1}, {"pair": "Ni–Ni", "distance_Å": 5.06, "neighbours": 6, "J_meV": 1.9}, {"pair": "Ni–Ni", "distance_Å": 5.06, "neighbours": 6, "J_meV": 1.1}, {"pair": "Ni–Ni", "distance_Å": 6.2, "neighbours": 6, "J_meV": -0.8}, {"pair": "Ni–Ni", "distance_Å": 6.2, "neighbours": 2, "J_meV": 0.4}, {"pair": "Ni–Ni", "distance_Å": 7.16, "neighbours": 6, "J_meV": -2.2}]}, "structure": {"cell": {"a": 7.162}, "sites": [["Cu", "6b", 0, 0.5, 0.5], ["Ni", "8c", 0.25, 0.25, 0.25], ["Zr", "2a", 0, 0, 0], ["O", "24g", 0, 0.1671, 0.2963]], "relaxed_in": "r²SCAN+U (U = 3 eV on Cu and 2.4 eV on Ni)", "starting_structure": "a calculated one from the Open Quantum Materials Database"}, "ground_state": {"method": "r²SCAN+U", "program": "dft", "energy_above_hull_meV_per_atom": 93, "magnetic_order": "ferromagnetic"}, "notes_on_the_results": {"notes": ["An oxide or a halide without a gap is often a false metal, whose couplings can be far from the real crystal's.", "In this calculation it is a metal. The moment on Cu (0.24 μB) counts as induced, and not as a spin. Induced moments are by Hirshfeld's partitioning.", "All of one atom's couplings add up to: Ni +158 meV. The model fades them out between 12 and 24 Å, and each sum is of the faded ones, though the chief couplings are given whole.", "In the model this order is stable against every small turn, so no spiral, canting or other order lies lower.", "The magnons are from linear spin-wave theory without anisotropy. The higher magnons would be broadened by the electrons' spin flips.", "The response is on a k-mesh of 512 points, with a smearing of 0.1 eV.", "A metal's distant couplings converge slowly. In our test on 142 metals of up to 16 atoms, by the force theorem, a k-mesh 1.5 times as fine, with the couplings faded out by 36 Å, changed the mean-field temperature by a median 1%. It changed those stiffnesses and magnon speeds that we would give as values by a median 3%, and one in ten by over 14%, and it reversed the order's stability against small turns in 9 of the metals.", "The remaining notes are on the crystal's structure and ground state.", "The Ni ions lie on a symmetry axis and, by a rough count from the net moment, may have their d level partly filled, and no run started from a Jahn–Teller distortion that alternates from ion to ion. So r²SCAN+U could have missed a gap that needs such a distortion, or an order of the orbitals or charges.", "The crystal comes out as a metal with its U, which suits insulators: a U favours moments, and an order of charges or orbitals that would open a gap can be missed."]}, "run_times": {"this_property": ["r²SCAN single point (20 atoms, 5×5×5 k-mesh, spin-polarised, light settings): 13 s on 4 vCPUs (AMD EPYC).", "r²SCAN single point with exchange couplings (20 atoms, 8×8×8 k-mesh, spin-polarised): 11 min on 8 vCPUs (Intel Xeon).", "UppASD, classical Heisenberg Monte Carlo temperature scan with the model's ground state and spin waves (4 spins and 2,472 couplings per cell, supercells of some thousands of spins): 6.7 min on 2 vCPUs (AMD EPYC).", "Together these used 1.7 vCPU-hours."]}}